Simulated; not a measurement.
{"material": "amorphous H₄₀N₃₀Si₃₀ at 2.188 g/cm³", "nominal_atomic_percent": {"H": 40.0, "N": 30.0, "Si": 30.0}, "how_its_cells_were_made": "Learned potentials (NEPs) cooled 6 melts of about 140 atoms (starting temperature 3500 to 4000 K) at 8 to 31 K/ps, at the stated density. Of several coolings of each, the amorphous one of lowest energy was annealed by the learned potential PET-MAD. The amorphous ones were 6 from the NEP fitted to PBEsol. VASP, in r²SCAN+rVV10 without spin, then relaxed each glass's atoms at 0 K. Springs hindered gas molecules from forming while it was hot. The density is an input. So fast a quench leaves far more dangling bonds than a real film has, and the composition may really crystallise or unmix.", "remarks": ["Some of these results are doubtful; see the notes after them."], "cell": "Number 6 of 6. One cell's values scatter about the glass's.", "atoms_in_the_cell": {"H": 56, "N": 42, "Si": 42}, "structure": {"method": "A learned potential's quench, last relaxed in r²SCAN+rVV10 by our DFT code.", "cubic_cell_side_angstrom": 11.146, "positions_angstrom": {"H": [[3.33, 4.42, 4.36], [6.57, 7.29, 3.12], [11.1, 3.25, 5.24], [10.93, 0.57, 6.53], [2.27, 11.14, 7.23], [4.69, 5.97, 10.28], [7.98, 7.46, 5.36], [10.57, 9.43, 6.72], [10.27, 6.53, 9.35], [8.55, 4.34, 3.75], [3.71, 7.5, 5.13], [6.95, 3.35, 1.26], [8.38, 6.0, 9.4], [2.51, 2.97, 3.6], [6.1, 5.16, 9.27], [6.6, 9.48, 4.61], [0.69, 5.99, 7.72], [10.9, 5.7, 4.82], [4.86, 9.41, 3.51], [1.55, 10.11, 1.84], [1.62, 7.2, 4.07], [6.38, 7.62, 11.13], [2.38, 4.98, 1.72], [5.67, 8.47, 2.48], [8.65, 8.02, 1.22], [0.61, 9.59, 4.08], [5.55, 7.3, 6.36], [7.49, 3.59, 8.66], [9.7, 1.62, 4.21], [6.81, 5.41, 0.0], [9.78, 5.03, 6.65], [4.91, 4.28, 0.66], [1.24, 1.95, 6.3], [9.48, 6.99, 7.12], [1.88, 6.14, 5.87], [10.85, 8.0, 5.55], [3.72, 6.2, 1.44], [0.63, 5.4, 2.88], [0.05, 3.4, 7.55], [1.73, 8.58, 5.98], [2.06, 9.47, 8.96], [4.64, 0.15, 6.05], [2.84, 0.35, 3.9], [2.85, 8.79, 3.25], [9.24, 4.33, 8.52], [7.15, 8.61, 6.98], [9.27, 9.52, 5.48], [7.02, 2.71, 3.09], [3.12, 0.38, 1.46], [0.24, 8.16, 8.05], [4.0, 10.97, 9.4], [4.12, 6.96, 7.83], [5.02, 1.9, 0.37], [6.52, 7.34, 8.63], [3.14, 9.51, 0.85], [0.25, 1.38, 2.76]], "N": [[5.12, 2.52, 4.97], [3.23, 7.43, 7.72], [4.62, 4.74, 6.66], [3.61, 2.26, 7.21], [5.84, 5.32, 4.52], [8.55, 6.7, 5.03], [2.71, 2.61, 2.68], [8.63, 10.48, 10.98], [10.58, 6.27, 0.63], [0.43, 0.69, 0.24], [2.59, 4.43, 8.63], [9.08, 2.31, 6.72], [4.18, 7.1, 1.38], [8.48, 10.86, 7.25], [9.21, 1.61, 1.19], [5.18, 0.88, 2.82], [10.4, 7.59, 3.09], [0.53, 4.49, 9.96], [9.14, 9.76, 4.5], [9.97, 2.13, 9.57], [10.77, 10.73, 8.96], [2.75, 3.1, 11.09], [4.99, 3.24, 9.29], [6.5, 10.17, 9.06], [8.59, 3.98, 4.7], [11.08, 9.01, 11.02], [5.79, 10.67, 0.22], [7.5, 10.72, 2.45], [1.71, 7.03, 9.95], [10.23, 10.33, 2.09], [0.3, 3.45, 1.24], [1.61, 7.62, 1.54], [8.31, 5.61, 2.28], [8.97, 4.06, 0.01], [4.25, 8.49, 10.03], [7.31, 1.66, 10.17], [7.27, 5.47, 7.01], [6.36, 1.67, 7.4], [7.26, 0.82, 4.94], [5.06, 9.3, 2.52], [1.47, 1.8, 8.96], [8.97, 8.73, 8.91]], "Si": [[2.61, 7.4, 6.12], [3.45, 1.05, 2.73], [3.19, 8.44, 1.86], [0.41, 10.28, 0.97], [4.93, 1.56, 6.41], [7.6, 4.66, 1.0], [0.14, 1.02, 9.71], [10.61, 4.58, 0.16], [0.91, 6.84, 2.83], [1.8, 3.33, 9.7], [10.08, 7.54, 8.31], [10.43, 9.4, 3.47], [7.68, 9.52, 8.02], [8.85, 11.08, 1.45], [8.79, 2.38, 10.81], [2.05, 3.57, 1.43], [0.67, 7.45, 0.13], [3.99, 3.79, 7.94], [7.13, 5.98, 8.65], [4.48, 3.15, 10.96], [2.76, 8.19, 9.18], [1.39, 5.63, 8.96], [6.42, 5.8, 2.88], [4.64, 4.15, 4.99], [7.15, 11.1, 10.37], [9.7, 2.76, 5.15], [6.51, 2.53, 8.89], [7.79, 1.16, 6.59], [9.87, 3.08, 8.1], [10.17, 6.98, 4.74], [5.84, 10.73, 1.91], [6.22, 1.79, 3.88], [4.96, 7.22, 11.0], [9.84, 9.71, 10.02], [9.35, 6.84, 1.76], [10.91, 1.83, 1.45], [5.84, 5.87, 6.16], [4.99, 10.02, 9.94], [10.22, 10.72, 7.34], [8.52, 5.2, 5.9], [2.11, 1.46, 7.38], [7.62, 10.46, 4.17]]}}, "density": {"method": "It's an input.", "g_per_cm3": 2.19}, "pressure": {"method": "The static pressure at that density, in r²SCAN+rVV10 by our DFT code.", "known_error": "It was within 1.5 GPa of VASP's in 19 films. It depends on the quench, and isn't a prediction of a deposited film's stress.", "gpa": 3.9}, "thermal_conductivity": {"method": "Calculated by the harmonic theory of Allen and Feldman, in r²SCAN+rVV10 without spin, by our plane-wave PAW DFT code. That relaxed the cell's atoms again at its volume, to 0.003 eV/Å, and found its force constants by perturbation theory, at 500 eV and the k-point (¼, ¼, ¼). They were interpolated to 4×4×4 wavevectors, with the long-ranged forces of the Born charges. A mode's diffusivity sums its couplings to the others by the heat flux, and we gave that sum's delta function a Gaussian's standard deviation of 1.8 meV, which is four spacings of the lower half of the modes. The modes have Bose–Einstein statistics, and the structure is frozen at every temperature. Anharmonicity, the long free paths of sound waves, any electrons' heat and a film's interfaces are left out.", "known_error": "It failed its check, and can read far too low. For 17 films of silicon nitride, silicon and carbon at room temperature, it gave a median 0.7 of the measured value, and 0.4 to 1.0 for eight in ten. It told them apart no better than one constant does. Hydrogenated silicon came out at a third of the measured value, and a bulk diamond-like carbon at under a tenth. Three carbon films read 0.8 to 1.5 at room temperature, and 0.4 to 0.9 at 100 K.", "at_300_k_w_per_m_k": 0.725, "along_x_y_and_z_at_300_k_w_per_m_k": [0.756, 0.694, 0.726], "by_temperature_w_per_m_k": {"100 K": 0.321, "150 K": 0.463, "200 K": 0.57, "250 K": 0.656, "300 K": 0.725, "400 K": 0.828, "500 K": 0.895, "600 K": 0.939}}, "dielectric_response": {"method": "Perturbation theory in r²SCAN+rVV10 by our DFT code, on a shifted 2×2×2 mesh, with the ions' part from the harmonic modes at Γ. One soft mode can dominate that part in a cell.", "known_error": "These weren't checked against measurements, and defect levels in a quenched cell's gap can inflate them. In 16 cells the electronic constant was a median 7% above that of a method in VASP, and the static one 11%.", "electronic_dielectric_constant": 3.6, "static_dielectric_constant": 6.16, "mean_born_charges_e": {"H": -0.32, "N": -2.3, "Si": 2.73}}, "notes_on_the_results": {"remarks": ["The cells together hold free molecules, which a real film might lose: 1 H4Si."]}, "run_times": ["r²SCAN+rVV10 relaxation, perturbation theory with a field and Allen–Feldman sums in our DFT code (140 atoms): 1,035 s on 16 vCPUs (AMD EPYC)."]}